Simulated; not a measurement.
{"formula": "TiRh2Sn2", "space_group": "Pmmn", "property": "magnetic ground state among collinear orders", "method": {"name": "r²SCAN", "program": "dft", "known_error": "On metals with no moment on V to Ni or in an f shell in our tests, it told rightly whether a magnet has a net moment or is an antiferromagnet in 4 of 7, gave moments to 7 of 18 that have no magnetic order, and made weak magnets' moments several times too large. Its competing phases and elements may have used any of our builds. Put on one zero, their energies agreed within 0.13 meV per atom in nine of ten, but about one magnetic run in fifty ended in another state."}, "notes": ["The moments are spins alone, and a site's is that within a sphere whose radius is about 0.4 of its atom's shortest bond.", "A label such as Rh1 counts that element's sites, in the structure's order.", "The values with spin–orbit coupling rest on a further run, with no atom moved and the spins started along c. All the others leave it out."], "caution": "Some of these results are doubtful; see the notes after them.", "structure": {"origin_choice": 2, "cell": {"a": 4.406, "b": 4.427, "c": 9.425}, "sites": [["Ti", "2a", 0.25, 0.25, 0.1709], ["Rh", "2b", 0.25, 0.75, 0.005], ["Rh", "2b", 0.25, 0.75, 0.679], ["Sn", "2a", 0.25, 0.25, 0.493], ["Sn", "2a", 0.25, 0.25, 0.8285]], "relaxed_in": "r²SCAN", "starting_structure": "a calculated one from the Alexandria database"}, "values": {"magnetic_order": "ferromagnetic", "kind_of_order_is_decided_in_this_method": false, "net_moment_μB_per_formula_unit": 0.31, "magnetisation_T": 0.039, "site_moments_μB": {"Ti": 0.05, "Rh1": 0.25}, "spin_polarisation_at_fermi_level_percent": -1, "with_spin_orbit": {"sizes_of_spin_moments_μB": {"Rh": {"from": 0.01, "to": 0.27}}, "net_spin_moment_μB_per_formula_unit": 0.34}, "without_it_on_the_same_k_points": {"sizes_of_spin_moments_μB": {"Rh": {"from": 0.01, "to": 0.28}}, "net_spin_moment_μB_per_formula_unit": 0.35}, "list_of_orders": [{"order": "parallel spins", "energy_meV_per_magnetic_atom": 0}, {"order": "spins opposed in all of the Rh1–Rh1 pairs at 9.42 Å", "energy_meV_per_magnetic_atom": 1.0}, {"order": "no moments", "energy_meV_per_magnetic_atom": 8.9}]}, "ground_state": {"method": "r²SCAN", "program": "dft", "energy_above_hull_meV_per_atom": 21}, "notes_on_the_results": {"notes": ["By their coarse meshes of k-points, the list's energies can be several meV off.", "The polarisation is averaged over about 0.1 eV, and is negative since it favours the minority spin.", "The magnetic order is undecided, since the lowest states are too close to rank with confidence. One of them has opposed spins and no net moment, and the values are for another. DFT often gives a metal weak moments that the real one lacks, so this one's may not be real.", "This is the lowest state found from 11 collinear starts. The list's distances and energies, per magnetic atom, are from rougher runs with fewer k-points, on the structure relaxed from parallel spins. With the two compared states relaxed and with the full k-points, the best other state lies 0.5 meV per magnetic atom higher. The atoms that count as magnetic here are half of the Rh."]}}